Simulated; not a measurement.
{"formula": "YOF", "space_group": "R-3m", "property": "a dopant's or impurity's charge states, levels and formation energy", "of": {"defect": "interstitial Mg"}, "series": ["Guests between the atoms in YOF (R-3m)", "Mg between the atoms in different crystals"], "results": {"r²SCAN": {"method": {"name": "r²SCAN supercell at one k-point, searched from several starting structures in PBEsol, corrected for its size, and set against HSE06's band edges, with the energies of the states that are stable or nearly so from a larger supercell of 132 atoms", "program": "VASP 6.6.1 for the supercells and the alignment of the band edges, and our DFT code for the host's permittivities, gap in HSE06 and competing phases, with our own scripts for the search, the relaxations and the size correction", "known_error": "As it's run here, against 10 measured levels of interstitials (all in Si or Ge), this method was 0.08 eV off on average, or 7% of the gap (18% at worst), where guessing mid-gap is 27% off. Any that it didn't find in the gap (2) count as at its edge. That passed our mark. The tests of the method as it's run here weren't blind: the calculation, and our rules for which values count, were refined after results on those cases had been seen, though nothing was fitted to them. Formation energies were checked only for 8 interstitial 3d metals in Si, and were 0.43 eV (16%) from measured ones on average, and mostly too low.", "formation_energies": "They are VASP's, all raised by 0.01 eV, which is our DFT code's difference from it on single points at a charge of +2, each with its own elements. That is because VASP's PAW files here are lighter."}, "values": {"host_band_gap_in_HSE06_eV": 6.64, "stable_charges": null, "transition_levels": [{"charges": "+2/+1", "above_valence_band_eV": null, "below_conduction_band_eV": null}], "formation_energy_with_fermi_level_at_valence_band_top_eV": {"+2": -6.25, "+1": null}, "formation_energy_with_fermi_level_in_mid_gap_eV": 0.39, "growth_for_these_energies": {"favours_the_defect": "most", "chemical_potentials_from_elements_at_0_K_eV": {"Mg": 0.0}, "in_equilibrium_with": ["elemental Mg"]}}, "bader_charges": {"method": "Bader's partition of r²SCAN's density in our DFT code, on VASP's structures and spins, in units of e. They are usually much smaller than formal charges.", "doubt": "For this defect, or for many in silicon, our DFT code warned of the partition, or left some electrons in basins without a nucleus. So all these charges may be far off.", "by_the_cell's_charge": {"+2": {"guest": 1.76, "nearest_neighbours": [{"element": "O", "count": 2, "mean_charge": -1.49, "in_the_perfect_crystal": -1.44}, {"element": "F", "count": 6, "mean_charge": -0.87, "in_the_perfect_crystal": -0.85}]}, "0": {"guest": 1.76, "nearest_neighbours": [{"element": "O", "count": 2, "mean_charge": -1.5, "in_the_perfect_crystal": -1.44}, {"element": "F", "count": 6, "mean_charge": -0.87, "in_the_perfect_crystal": -0.85}]}}}, "second_code": {"method": "Our DFT code repeated the stable states in r²SCAN as single points on VASP's structures and spins, with its own PAW files and its own energies of the elements. It then searched each for a lower electronic state, with the spin free and the atoms held. The structures, the band edges, any change in a larger supercell and any hydrogen-like estimate are taken from the first calculation, so those aren't checked.", "formation_energy_from_the_elements_in_mid_gap": {"VASP_eV": 0.38, "dft_eV": 0.39, "difference_as_percent": 3.7}, "search_by_charge": {"+2": "It found no state more than 0.05 eV lower.", "0": "It found no state more than 0.05 eV lower."}}}, "HSE06": {"method": {"name": "HSE06 supercell at one k-point, with the atoms relaxed from where r²SCAN left them after a search in PBEsol, and corrected for its size, with r²SCAN's changes of energy in a larger supercell of 132 atoms", "program": "Our DFT code, after the semilocal runs in VASP 6.6.1, with our own scripts for the search, the relaxations and the size correction", "known_error": "As it's run here, against 9 measured levels of interstitials (all in Si or Ge), this method was 0.13 eV off on average, or 12% of the gap (28% at worst), where guessing mid-gap is 26% off. Any that it didn't find in the gap (2) count as at its edge. That missed our pass mark, since it lacked over a fifth of the levels. It gave no value for 1 more. The tests of the method as it's run here weren't blind: the calculation, and our rules for which values count, were refined after results on those cases had been seen, though nothing was fitted to them."}, "values": {"host_band_gap_eV": 6.64, "stable_charges": null, "transition_levels": [{"charges": "+2/0", "above_valence_band_eV": null, "below_conduction_band_eV": null}]}, "second_code": {"method": "For a random sample, VASP repeated this study in HSE06 with its own PAW files, from the same structures of r²SCAN's, which it relaxed. It shares the host's gap, the step from the supercell's k-point to the valence-band top, the permittivity and r²SCAN's changes in a larger supercell. It tried only the spins that r²SCAN had, and made no search for a lower state.", "formation_energy_from_the_elements_in_mid_gap": {"dft_eV": 0.45, "VASP_eV": 0.45, "difference_as_percent": 0.4}, "result": "Neither code has a settled deep level."}}, "DD-RSH-CAM": {"method": {"name": "DD-RSH-CAM supercell at one k-point, with the atoms relaxed from where r²SCAN left them after a search in PBEsol, and corrected for its size, with r²SCAN's changes of energy in a larger supercell of 132 atoms", "program": "Our DFT code, after the semilocal runs in VASP 6.6.1, with our own scripts for the search, the relaxations and the size correction", "known_error": "As it's run here, against 9 measured levels of interstitials (all in Si or Ge), this method was 0.23 eV off on average, or 20% of the gap (54% at worst), and mostly too high, where guessing mid-gap is 26% off. Any that it didn't find in the gap (2) count as at its edge. That missed our pass mark, since it lacked over a fifth of the levels. It gave no value for 1 more. The tests of the method as it's run here weren't blind: the calculation, and our rules for which values count, were refined after results on those cases had been seen, though nothing was fitted to them."}, "values": {"host_band_gap_eV": 8.52, "stable_charges": null, "transition_levels": [{"charges": "+2/0", "above_valence_band_eV": null, "below_conduction_band_eV": null}]}, "second_code": {"method": "For a random sample, VASP repeated this study in DD-RSH-CAM with its own PAW files, from the same structures of r²SCAN's, which it relaxed. It shares the host's gap, the step from the supercell's k-point to the valence-band top, the permittivity and r²SCAN's changes in a larger supercell. It tried only the spins that r²SCAN had, and made no search for a lower state.", "result": "Neither code has a settled deep level."}}}, "agreement": "No functional gave this defect settled charges or levels, so there are none to compare.", "formation_energy_from_the_elements_in_mid_gap": {"about": "The guest comes from its element at 0 K, and any atom that it replaces returns to its own, so no compound limits their chemical potentials. The Fermi level is in the middle of HSE06's gap, and each method has its own lowest charge there. The elements have r²SCAN's structures and magnetic orders in each method, but for weak moments and moves worth under 0.05 eV, and any change that r²SCAN found in a larger supercell is added in each. Unless it's noted otherwise, the r²SCAN and rev-vdW-DF2 values are VASP's, shifted by our DFT code's difference from it on single points in r²SCAN. The HSE06 value comes from the same code and supercells as its levels, with no dispersion forces. The rev-vdW-DF2 value comes from single points in VASP on r²SCAN's structures and spins, at each charge within 0.5 eV of the lowest in r²SCAN. HSE06's and rev-vdW-DF2's formation energies haven't been checked against measurements.", "r²SCAN": {"program": "VASP, shifted towards our DFT code", "charge": 2, "energy_eV": 0.39}, "HSE06": {"program": "our DFT code", "charge": 2, "energy_eV": 0.45, "by_charge_with_fermi_level_at_valence_band_top_eV": {"+2": -6.19}}, "rev-vdW-DF2": {"program": "VASP, shifted towards our DFT code", "charge": 2, "energy_eV": 0.6}, "agreement": {"on_the_sign": "they agree", "spread_eV": 0.21, "spread_as_percent_of_the_mean_size": 44}}, "explaining_quantities": {"about": "These are for the first supercell, and the charges that came out stable, except those whose energy is only an estimate. Each functional relaxes from the last one's structure, and stops once it's predicted to gain under 8 meV more (16 in r²SCAN, after its first step), so distances may be a few hundredths of an Å off its own minimum, or still the last one's. One k-point can split bonds that should be equal, by as much as 6% for a soft centre in a narrow gap, and so a splitting of that size doesn't show a real distortion. A guest's move off its site may be false too. Orbitals are Kohn–Sham ones at the supercell's one k-point, which misses the band edges, and count from that functional's own valence-band top with no correction for the cell's charge, so they aren't transition levels. The nearest atoms needn't all be bonded.", "host_band_edges_on_r²SCAN's_structure_with_the_mean_potentials_aligned": {"r²SCAN": {"valence_band_top_eV": 0.0, "conduction_band_bottom_eV": 5.5}, "HSE06": {"valence_band_top_eV": -0.74, "conduction_band_bottom_eV": 5.89}}, "host_static_permittivity_in_r²SCAN_principal_values": [11.8, 12.6, 12.6], "r²SCAN": {"moments_and_shares": "within VASP's atomic spheres", "by_charge": {"+2": {"is_settled": false, "no_atom_moved_in_this_functional": true, "nearest_atoms_Å": {"O": [2.09, 2.1], "F": [2.16, 2.18, 2.19, 2.2, 2.21, 2.22]}, "largest_move_of_a_host_atom_Å": 0.21, "the_cell's_moment_μB": 0, "highest_filled_orbital": {"eV": -0.11, "percent_on_the_guest": 0}, "lowest_empty_orbital": {"eV": 5.37, "percent_on_the_guest": 0}}, "0": {"is_settled": false, "nearest_atoms_Å": {"O": [2.08, 2.08], "F": [2.15, 2.17, 2.18, 2.18, 2.22, 2.23]}, "largest_move_of_a_host_atom_Å": 0.29, "the_cell's_moment_μB": 0, "highest_filled_orbital": {"eV": 4.34, "percent_on_the_guest": 0}, "lowest_empty_orbital": {"eV": 5.51, "percent_on_the_guest": 0}}}}, "HSE06": {"moments_and_shares": "Hirshfeld's and Voronoi's, in our DFT code", "by_charge": {"+2": {"is_settled": false, "nearest_atoms_Å": {"O": [2.09, 2.09], "F": [2.16, 2.18, 2.19, 2.19, 2.21, 2.22]}, "largest_move_of_a_host_atom_Å": 0.21, "the_cell's_moment_μB": 0, "highest_filled_orbital": {"eV": -0.09, "percent_on_the_guest": 0}, "lowest_empty_orbital": {"eV": 6.54, "percent_on_the_guest": 0}}, "0": {"is_settled": false, "nearest_atoms_Å": {"O": [2.08, 2.09], "F": [2.15, 2.17, 2.18, 2.18, 2.23, 2.24]}, "largest_move_of_a_host_atom_Å": 0.29, "the_cell's_moment_μB": 0, "highest_filled_orbital": {"eV": 4.93, "percent_on_the_guest": 0}, "lowest_empty_orbital": {"eV": 6.66, "percent_on_the_guest": 0}}}}, "DD-RSH-CAM": {"moments_and_shares": "Hirshfeld's and Voronoi's, in our DFT code", "by_charge": {"+2": {"is_settled": false, "nearest_atoms_Å": {"O": [2.06, 2.07], "F": [2.14, 2.17, 2.18, 2.18, 2.19, 2.21]}, "largest_move_of_a_host_atom_Å": 0.24, "the_cell's_moment_μB": 0, "highest_filled_orbital": {"eV": -0.12, "percent_on_the_guest": 0}, "lowest_empty_orbital": {"eV": 8.4, "percent_on_the_guest": 0}}, "0": {"is_settled": false, "nearest_atoms_Å": {"O": [2.06, 2.07], "F": [2.14, 2.16, 2.16, 2.17, 2.23, 2.24]}, "largest_move_of_a_host_atom_Å": 0.3, "the_cell's_moment_μB": 0, "highest_filled_orbital": {"eV": 5.64, "percent_on_the_guest": 0}, "lowest_empty_orbital": {"eV": 8.55, "percent_on_the_guest": 0}}}}}, "structure": {"host": {"relaxed_in": "r²SCAN", "relaxed_by": "our DFT code", "cell": {"a": 3.796, "c": 18.899}, "sites": [["Y", "6c", 0, 0, 0.2415], ["O", "6c", 0, 0, 0.1213], ["F", "6c", 0, 0, 0.3695]], "starting_structure": "a measured one from the Crystallography Open Database"}, "defect_in_r²SCAN": {"supercell_vectors_Å": [[7.592, -6.575, 0.0], [-7.592, -2.192, 6.3], [-1.898, -7.671, -6.3]], "the_16_nearest_atoms_from_the_guest_by_charge_Å": {"+2, not settled": [["O", -0.02, 0.0, 2.09], ["O", -0.01, 0.0, -2.1], ["F", 1.78, 1.06, -0.6], ["F", 1.81, -1.05, 0.62], ["F", -0.02, -2.1, -0.61], ["F", -1.83, 1.05, -0.62], ["F", -1.84, -1.05, 0.63], ["F", -0.04, 2.13, 0.64], ["Y", 1.99, -1.17, -1.82], ["Y", 1.99, 1.16, 1.83], ["Y", -2.02, -1.15, -1.82], ["Y", -0.03, 2.33, -1.82], ["Y", -0.01, -2.32, 1.83], ["Y", -2.02, 1.17, 1.82], ["F", 3.76, 2.18, 0.68], ["F", 3.77, -2.18, -0.68]], "0, not settled": [["O", 0.0, -0.05, -2.08], ["O", -0.01, 0.05, 2.08], ["F", 1.79, -1.03, 0.61], ["F", 1.81, 1.04, -0.6], ["F", -1.81, 1.03, -0.62], ["F", -1.82, -1.04, 0.61], ["F", -0.01, 2.14, 0.6], ["F", -0.01, -2.15, -0.6], ["Y", 1.99, 1.15, 1.82], ["Y", -2.0, -1.15, -1.82], ["Y", 2.01, -1.16, -1.81], ["Y", -2.03, 1.16, 1.81], ["Y", 0.0, -2.44, 1.87], ["Y", -0.02, 2.45, -1.87], ["F", 3.76, -2.17, -0.66], ["F", -3.77, 2.18, 0.65]]}}}, "notes": {"on all the methods": ["Charges from +2 to 0 were calculated, in a supercell of 66 atoms whose images lie 10.0 Å apart. There, at one mean-value k-point, away from Γ, VASP relaxed 42 defect structures with PBEsol, and then, with r²SCAN, the best at each charge that the defect held. A relaxation stops, often at its first step in the second functional, once it is predicted to gain under 4 meV more in the first or 8 meV in the second (16 after its first step), and that gain is counted. One that runs out of steps may have up to 50 meV left. The size correction (after Kumagai and Oba) uses a static permittivity of 11.8 to 12.6 by axis. Of the structures in PBEsol, 36 began from random places, at charges of +2, +1 and 0. Where PBEsol left other forms near the best there, the lowest few were relaxed in r²SCAN too. That stage found no clearly lower state that is counted. Since the first supercell's size can decide between close structures, one more of them, at a charge of 0, was relaxed in r²SCAN in a larger one too. No clearly lower state came of that.", "No run was made at a negative charge, since the search stops where PBEsol shows no level of the defect's own for more electrons, so such a state isn't ruled out.", "Only its likeliest places and some random ones were calculated, so a lower one may have been missed.", "A guest that takes a host atom's site, and leaves that atom between the others, can count as this defect too, but the search often misses such forms. The values aren't compared with those of the two as separate defects, which may cost less.", "Only the nearest neighbours are listed, so longer bonds may be left out.", "Every value leaves out spin–orbit coupling, which in r²SCAN hardly changes the host's gap.", "The host was relaxed with its symmetry kept. On a coarser k-mesh that both codes took, VASP's gap with the supercell's PAW files differs from our DFT code's in HSE06 by −0.002 eV (+0.0%), and in DD-RSH-CAM by +0.013 eV (+0.2%).", "DD-RSH-CAM's share of exact exchange comes from the electronic permittivity in r²SCAN, and wasn't made self-consistent. Fitted to the screening in the random-phase approximation on r²SCAN's bands, its inverse range is 1.47 Å⁻¹.", "The search can still miss a lower structure. In 91 settled defects of a random sample, twelve further random starting structures at each charge that they held lowered the least energy at some Fermi level by over 0.1 eV in 11, in r²SCAN's first supercell. The median of those falls was 0.4 eV (17% of the gap), and the largest 1.9 eV. Counting unstable charges too, 27 of 424 states fell by over 0.1 eV. This record's values include no such further random structures.", "To scale any error here, 0.1 eV is 1.5% of this crystal's gap in HSE06. The tests and other runs of ours that the methods' notes cite mostly used earlier builds of the programs."], "on r²SCAN": ["Aligned by the mean electrostatic potential, HSE06's valence-band top lies 0.74 eV below r²SCAN's, and its conduction-band bottom 0.39 eV above r²SCAN's, whose gap is 5.50 eV with the supercell's settings. Unless it is said below, a deep level stays put while those edges move, so its depth changes by that edge's shift.", "With r²SCAN, VASP also relaxed the states that are stable or nearly so in a larger supercell, of 132 atoms whose images lie 12.8 Å apart, and corrected them likewise. That changed their energies by −0.09 eV at +2 and +0.35 eV at 0. The results include those changes, while the structures are the first cell's. Any other charge takes the change of the nearest one that was repeated. Counting from the valence-band top, the first cell alone gave (+2/0) unsettled at 5.48 eV.", "The level (+2/+1) isn't settled: at a charge of +1, the search for a trapped electron found, as its lowest, one that has at most a quarter of its orbital on any one atom, and whose depth this method can't give. Such a carrier can still be a small polaron that one atom shares with its neighbours. By r²SCAN or r²SCAN+rVV10, with the self-interaction taken out, most that we examined had over two thirds of their orbital on seven atoms. Whatever that state's energy, the charges +2 and 0 cross 5.70 eV above the valence-band top and 0.94 eV below the conduction-band bottom.", "At a charge of +2, it has 2 O at 2.09 Å and 6 F at 2.16 to 2.22 Å. At a charge of 0, it has 2 O at 2.08 Å and 6 F at 2.15 to 2.23 Å.", "These further numbers aren't settled. A state at a charge of +1 isn't counted, since a carrier might trap itself more deeply. If it is counted, then by r²SCAN's own states, at +2, +1 and 0, (+2/+1) lies 1.01 eV below the conduction-band bottom, and (+1/0) lies 0.87 eV below the conduction-band bottom. At a charge of +1 the search for a trapped electron found one that is bound by 1.33 eV, but only 22% of it lies on its leading atom. The distortion that traps the electron costs 1.13 eV, so that its light would peak at 4.19 eV.", "Whether a charge more negative than +1 is stable isn't known, since that turns on an energy that this method can't give.", "These numbers aren't settled, and are only for information. The charges that came out stable are +2 and 0. With the Fermi level at the valence-band top, the formation energy came out at 0.14 eV or less at a charge of +1 and 5.15 eV at 0. A bound isn't a run's energy, but that of the next charge with a weakly bound carrier added. Counted from the valence-band top, the runs put the level (+2/0) at 5.70 eV.", "With the Fermi level less than 3.12 eV above the valence-band top its energy is below zero, so it would form until it had pushed the Fermi level back.", "HSE06 often makes so wide a gap too narrow, by a few tenths of an eV or, in the widest, by over 2 eV, so levels may lie further from one edge or both than is given, and one just inside the true gap may be missed. The edges' error also passes into the formation energies of charged states, and of those with a shallow or localised carrier.", "The chemical potentials rest on energies at 0 K in r²SCAN, by our DFT code, of the elements, the host and any competing phases, each relaxed within its symmetry and searched for lower magnetic states in small cells. Those phases were picked from lists of known and predicted crystals by earlier calculations and learned potentials' estimates, so one may have been missed. Unmeasured cells that seem to be only the host with a little of the guest weren't counted."], "on HSE06": ["Our DFT code then relaxed the perfect cell and three of the defect's structures in HSE06, on the same lattice. The perfect cell's atoms moved by up to 0.01 Å, which gained 0.02 eV, and the defect's structures were given the same moves beforehand. The valence-band top and the gap of 6.64 eV are HSE06's by our DFT code for the crystal's own cell, whose atoms were relaxed likewise, but on a k-mesh and with its symmetry kept. That hardly changed the gap.", "At each structure's end our DFT code searched for a lower electronic state, with the net spin free. The atoms were held in that search, so it can miss a state that is lower only once they have moved. For the states that count it found none more than 0.03 eV lower.", "With r²SCAN, VASP also relaxed the states that are stable or nearly so in a larger supercell, of 132 atoms whose images lie 12.8 Å apart, and corrected them likewise. That changed their energies by −0.09 eV at +2 and +0.35 eV at 0. HSE06 wasn't run in that cell, and its energies at those charges are given the same changes. Any other charge takes the change of the nearest one that was repeated.", "As the Fermi level rises through the gap, the defect's charge seems to go from +2 to 0. (+2/0) isn't settled: at a charge of +1, the search for a trapped electron found, as its lowest, one that has at most a quarter of its orbital on any one atom, and whose depth this method can't give. Such a carrier can still be a small polaron that one atom shares with its neighbours. By r²SCAN or r²SCAN+rVV10, with the self-interaction taken out, most that we examined had over two thirds of their orbital on seven atoms. Whatever that state's energy, the charges +2 and 0 cross 5.78 eV above the valence-band top and 0.86 eV below the conduction-band bottom. The charge of 0 may not be stable at all, since the state at a charge of +1 may lie lower. No negative state was found to be stable in the gap.", "Counting from the valence-band top, the study from r²SCAN's energies, in the same gap, has (+2/0) unsettled at 5.70 eV. Not all of that study's levels are settled.", "At a charge of +2, it has 2 O at 2.09 Å and 6 F at 2.16 to 2.22 Å. At a charge of 0, it has 2 O at 2.09 Å and 6 F at 2.15 to 2.24 Å.", "The defect's own relaxation in HSE06 gained 0.00 eV at +2 and 0.01 eV at 0.", "These further numbers aren't settled. A state at a charge of +1 isn't counted, since a carrier is held only weakly or loosely, and a distortion that wasn't calculated might trap it. If it is counted, then by HSE06's own states, at +2, +1 and 0, (+2/+1) lies 0.91 eV below the conduction-band bottom, and (+1/0) lies 0.82 eV below the conduction-band bottom.", "HSE06 often makes so wide a gap too narrow, by a few tenths of an eV or, in the widest, by over 2 eV, so levels may lie further from one edge or both than is given, and one just inside the true gap may be missed."], "on DD-RSH-CAM": ["Our DFT code then relaxed the perfect cell and three of the defect's structures in DD-RSH-CAM, on the same lattice. The perfect cell's atoms moved by up to 0.01 Å, which gained 0.02 eV, and the defect's structures were given the same moves beforehand. The valence-band top and the gap of 8.52 eV are DD-RSH-CAM's by our DFT code for the crystal's own cell, whose atoms were relaxed likewise, but on a k-mesh and with its symmetry kept. That hardly changed the gap. DD-RSH-CAM's share of exact exchange falls from 100% at short range to 31% at long range, which is the inverse of the crystal's electronic permittivity, and is half way between at 0.3 Å.", "At each structure's end our DFT code searched for a lower electronic state, with the net spin free. The atoms were held in that search, so it can miss a state that is lower only once they have moved. For the states that count it found none more than 0.03 eV lower.", "With r²SCAN, VASP also relaxed the states that are stable or nearly so in a larger supercell, of 132 atoms whose images lie 12.8 Å apart, and corrected them likewise. That changed their energies by −0.09 eV at +2 and +0.35 eV at 0. DD-RSH-CAM wasn't run in that cell, and its energies at those charges are given the same changes. Any other charge takes the change of the nearest one that was repeated.", "As the Fermi level rises through the gap, the defect's charge seems to go from +2 to 0. (+2/0) isn't settled: at a charge of +1, the search for a trapped electron found, as its lowest, one that has at most a quarter of its orbital on any one atom, and whose depth this method can't give. Such a carrier can still be a small polaron that one atom shares with its neighbours. By r²SCAN or r²SCAN+rVV10, with the self-interaction taken out, most that we examined had over two thirds of their orbital on seven atoms. Whatever that state's energy, the charges +2 and 0 cross 7.05 eV above the valence-band top and 1.47 eV below the conduction-band bottom. The charge of 0 may not be stable at all, since the state at a charge of +1 may lie lower. No negative state was found to be stable in the gap.", "Counting from the valence-band top, the study from r²SCAN's energies, in HSE06's gap of 6.6 eV, has (+2/0) unsettled at 5.70 eV. Not all of that study's levels are settled.", "At a charge of +2, it has 2 O at 2.07 Å and 6 F at 2.14 to 2.21 Å. At a charge of 0, it has 2 O at 2.06 Å and 6 F at 2.14 to 2.24 Å.", "The defect's own relaxation in DD-RSH-CAM gained 0.03 eV at +2 and 0.04 eV at 0.", "These further numbers aren't settled. A state at a charge of +1 isn't counted, since a carrier is held only weakly or loosely, and a distortion that wasn't calculated might trap it. If it is counted, then by DD-RSH-CAM's own states, at +2, +1 and 0, (+2/+1) lies 1.55 eV below the conduction-band bottom, and (+1/0) lies 1.40 eV below the conduction-band bottom.", "In our tests on oxides of Zn, Cd or main-group metals, DD-RSH-CAM's gap was usually wider than the measured one, in nine of them by 0.7 eV on average. So this gap may be too wide, and levels may lie nearer one edge or both than is given."]}, "run_times": ["HSE06 single point, with a search for lower states, in our DFT code (66 atoms): 251 s on 8 vCPUs (AMD EPYC).", "HSE06 relaxation, with a search for lower states, in our DFT code, 4 runs (66 to 67 atoms): 174 to 2,299 s each on 8 vCPUs (AMD EPYC, Intel Xeon).", "HSE06 band edges of the host in our DFT code (6 atoms): 12 s on 16 vCPUs (AMD EPYC).", "HSE06 relaxation of the host's own cell in our DFT code (6 atoms): 43 s on 8 vCPUs (AMD EPYC).", "HSE06 band edges of the host in our DFT code (6 atoms): 22 s on 8 vCPUs (AMD EPYC).", "DD-RSH-CAM single point, with a search for lower states, in our DFT code (66 atoms): 415 s on 8 vCPUs (AMD EPYC).", "DD-RSH-CAM relaxation, with a search for lower states, in our DFT code, 4 runs (66 to 67 atoms): 368 to 3,950 s each on 8 vCPUs (AMD EPYC, Intel Xeon).", "DD-RSH-CAM band edges of the host in our DFT code (6 atoms): 27 s on 16 vCPUs (AMD EPYC).", "DD-RSH-CAM relaxation of the host's own cell in our DFT code (6 atoms): 59 s on 8 vCPUs (AMD EPYC).", "DD-RSH-CAM band edges of the host in our DFT code (6 atoms): 104 s on 8 vCPUs (Intel Xeon).", "HSE06 single point of a reference in our DFT code (2 atoms): 24 s on 8 vCPUs (AMD EPYC).", "r²SCAN single point, with a search for lower states, in our DFT code, 3 runs (66 to 67 atoms): 31 to 83 s each on 8 vCPUs (AMD EPYC, Intel Xeon).", "r²SCAN single point of a reference in our DFT code (2 atoms): 4 s on 8 vCPUs (AMD EPYC)."]}